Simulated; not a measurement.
{"formula": "Mn2CoGaC", "space_group": "P4/mmm", "property": "relaxed structure and formation energy", "method": {"name": "r²SCAN", "program": "dft", "known_error": "On magnetic metals in our tests, it missed measured formation enthalpies by 0.08 eV per atom and volumes by 2% on average. Its competing phases and elements may have used any of our builds. Put on one zero, their energies agreed within 0.13 meV per atom in nine of ten, but about one magnetic run in fifty ended in another state."}, "notes": ["A learned potential took the relaxation's first steps, and DFT finished it. No distortion of lower symmetry was looked for, except any that an order of spins or orbitals brings, so the crystal may be unstable against one.", "The hull is built from a list of measured and predicted phases of these elements, in the same method. Most of those were relaxed by a learned potential and then loosely by DFT, which in a few left the potential's cell as it was.", "In our tests the cohesive energies of 22 transition metals missed by 0.4 eV per atom on average, and a compound carries its elements' errors in proportion.", "The states at the Fermi level are averaged over about 0.1 eV.", "Our list of phases has no other structure of this formula, so none was compared.", "r²SCAN puts the magnetic metals Cr, Fe and Co too low in energy beside many of their compounds, so one that has been made can seem unstable, most of all where that element is among its competing phases. In our tests, the formation energies of CoSb, Co₂P, Zr₂Co, HfCo₂, FeGe, FeSi and Cr₃Si lay about 0.1 to 0.2 eV per atom above measured ones, but those of Pt's alloys with Cr or Fe (CrPt₃, FePt, FePt₃ and Fe₃Pt) lay about as far below.", "r²SCAN can give a metal moments that are too large, or that the real one lacks, and can choose the wrong order."], "caution": "Some of these results are doubtful; see the notes after them.", "structure": {"cell": {"a": 3.96, "c": 3.76}, "sites": [["Mn", "2e", 0, 0.5, 0.5], ["Co", "1a", 0, 0, 0], ["Ga", "1c", 0.5, 0.5, 0], ["C", "1b", 0, 0, 0.5]], "relaxed_in": "r²SCAN", "before_relaxation": {"source": "a calculated one from the Alexandria database", "space_group": "P4/mmm", "cell": {"a": 3.812, "c": 3.793}, "sites": [["Mn", "2e", 0, 0.5, 0.5], ["Co", "1a", 0, 0, 0], ["Ga", "1c", 0.5, 0.5, 0], ["C", "1b", 0, 0, 0.5]]}}, "values": {"formation_energy_eV_per_atom": -0.083, "energy_above_hull_meV_per_atom": 138, "cohesive_energy_eV_per_atom": 4.41, "band_gap_eV": 0.0, "states_at_fermi_level_per_eV_per_atom": 0.44, "unenhanced_sommerfeld_coefficient_mJ_per_K2_per_mol_of_atoms": 1.04, "density_g_per_cm3": 7.06, "volume_Å3_per_atom": 11.79, "magnetic_order": "ferromagnetic", "kind_of_order_is_decided_in_this_method": false, "net_moment_μB_per_formula_unit": 7.46, "dimensions_of_bonding": 3, "is_polar": false, "nearest_neighbours_Å": {"Co–C": 1.88, "Mn–C": 1.98, "Mn–Ga": 2.73}, "neighbours": {"Mn": "2 C at 1.98 Å (180° apart), 4 Co at 2.73 Å, 4 Ga at 2.73 Å and 4 Mn at 2.80 Å", "Co": "2 C at 1.88 Å (180° apart), 8 Mn at 2.73 Å and 4 Ga at 2.80 Å", "Ga": "8 Mn at 2.73 Å and 4 Co at 2.80 Å [cuboctahedron]", "C": "2 Co at 1.88 Å and 4 Mn at 1.98 Å [CCo₂Mn₄ octahedron]"}, "shortest_distances_of_other_pairs_Å": {"Co–Co": 3.76, "Ga–Ga": 3.76}, "lowest_mixture_of_other_formulas": [{"formula": "Mn2CoGa", "space_group": "Cmcm", "share_of_atoms": 0.8, "formation_energy_eV_per_atom": -0.277, "structure_is_from": "our own calculations"}, {"formula": "C", "share_of_atoms": 0.2}], "energy_above_that_mixture_meV_per_atom": 138}, "notes_on_the_results": {"notes": ["The formation energy is relative to antiferromagnetic δ-Mn (lower in r²SCAN than its usual form), ferromagnetic fcc Co (lower in r²SCAN than its usual form), α-Ga and graphite.", "The magnetic order is undecided, since the lowest states are too close to rank with confidence."]}, "run_times": {"relaxation_and_ground_state": ["The learned potential PET-OMat, first guess at the structure, which DFT may not use (5 atoms): 7 s on 4 vCPUs (AMD EPYC).", "r²SCAN single point, 15 runs: from 6 s (5 atoms, 686 k-points, light settings) to 31 s (10 atoms, 784 k-points, spin-polarised) on 4 vCPUs (AMD EPYC), summing to 3.5 min.", "r²SCAN single point, 2 runs (10 atoms, spin-polarised): 8 s (7×7×7 k-mesh, light settings) and 17 s (9×9×9 k-mesh) on 16 vCPUs (AMD EPYC).", "r²SCAN relaxation (5 atoms, 686 k-points, spin-polarised, 7 steps): 24 s on 4 vCPUs (AMD EPYC).", "r²SCAN relaxation, 4 runs (10 atoms, spin-polarised): from 14 s (384 k-points, 6 steps) to 30 s (9×9×9 k-mesh, 5 steps) on 16 vCPUs (AMD EPYC), summing to 87 s.", "r²SCAN single point with band energies (5 atoms, 1,568 k-points, bands at 333 k-points, spin-polarised): 11 s on 16 vCPUs (AMD EPYC).", "Together these used 49 vCPU-minutes."]}}